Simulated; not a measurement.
{"formula": "PaF4", "space_group": "P-42_1c", "property": "refractive index and optical absorption", "method": {"name": "r²SCAN by independent particles, moved to HSE06's gap, without excitons, local fields, phonons or spin–orbit coupling", "program": "dft", "known_error": "We have no test on magnets, and in our tests on 54 other crystals with direct gaps over 1.2 eV, it missed the refractive index measured below the gap by 3% on average."}, "notes": ["Spin–orbit coupling, which is left out, splits a partly filled f shell, and may change the gap and this spectrum markedly.", "The onsets share the error of HSE06's gap. We have no test on such magnets, and in our tests on four magnetic dioxides of actinides HSE06 missed the measured gap by 0.3 eV on average.", "The remaining notes are on the crystal's structure and ground state.", "Few compounds of Pa have been made, so a missing competing phase is likelier than usual.", "A partly filled 5f shell has several states in r²SCAN, and a calculation can end in one that is up to 0.1 eV per atom above the lowest, with another gap and another ranking of the magnetic orders.", "r²SCAN puts the filled 5f levels of protactinium too high and the empty ones too low, so the real gap may be much wider than r²SCAN's, as it was by 1.5 to 2 eV in our tests of three dioxides.", "With spin–orbit coupling a gap in r²SCAN is usually too narrow, so it needn't be nearer the real one than the gap without.", "r²SCAN can choose the wrong magnetic order, or give one to a crystal that really has none."], "caution": "Some of these results are doubtful; see the notes after them.", "structure": {"cell": {"a": 5.101, "c": 5.301}, "sites": [["Pa", "2a", 0, 0, 0], ["F", "8e", 0.17, 0.2568, 0.3289]], "relaxed_in": "r²SCAN", "starting_structure": "a calculated one from the Open Quantum Materials Database"}, "values": {"refractive_index_at_long_wavelengths": 1.64, "electronic_permittivity": 2.69, "refractive_index_at_589_nm": 1.67, "refractive_index_at_589_nm_by_polarisation": {"across c": 1.66, "along c": 1.69}, "birefringence_at_long_wavelengths": 0.027, "birefringence_at_589_nm": 0.035, "abbe_number": 21, "onset_of_direct_absorption_at_1_per_μm_eV": 3.07, "onset_above_band_gap_eV": 0.18, "onset_of_direct_absorption_at_10_per_μm_eV": 3.3, "direct_absorption_at_589_nm_per_μm": 0, "efficiency_of_an_ideal_solar_cell_0.5_μm_thick_by_direct_absorption_percent": 3.2}, "ground_state": {"method": "r²SCAN", "program": "dft", "energy_above_hull_meV_per_atom": 7, "magnetic_order": "ferromagnetic", "kind_of_order_is_decided_in_this_method": false}, "notes_on_the_results": {"notes": ["Every transition is moved up by 2.33 eV, which makes the least direct gap 2.94 eV, as in HSE06. The band gap in HSE06 is 2.89 eV, and without phonons nothing is absorbed between the two.", "The transition across r²SCAN's least direct gap, at Γ, is forbidden or nearly so: its Kane energy 2|p|²/m is under 0.01 eV. No transition at that point up to 3.0 eV higher has a mean Kane energy of 1 eV.", "The polarisations' onsets lie close together: their spread, from where one reaches 1 per μm to where all do, is 0.01 eV.", "Up to 10 eV, the mean ε₂, smoothed by 0.1 eV, has peaks of 1.2 at 3.4 eV, 0.42 at 4.0 eV, 0.38 at 6.4 eV and 2.6 at 9.6 eV.", "Sunlight (AM1.5G) offers 2.5 mA/cm² above the band gap of 2.89 eV, of which a film 500 nm thick on a mirror, with no reflection at its front, absorbs 1.4. With only the radiative loss of a perfect absorber with that gap, a film's efficiency would be 3.2%. That is as uncertain as the absorption near the edge.", "The shift exceeds the gap that it corrects, so the strength of the absorption near the edge is uncertain. Where that absorption is strong, the index is uncertain too, even at long wavelengths. In a magnet one shift for all transitions is crude, and those within an ion's own shell, which colour many such crystals, are missing. With Pa, spin–orbit coupling could lower the edge by anything from almost nothing to about 1.2 eV, and no value from this spectrum is corrected for that. If p, d or f levels of Pa form a band edge, spin–orbit coupling mixes them, which can brighten a weak or forbidden transition, though not one that parity forbids. r²SCAN misplaces the f levels of Pa, so the transitions from or to them are unreliable.", "The remaining notes are on the crystal's structure and ground state.", "The crystal lies 7 meV per atom above another structure of this formula, one built by analogy with a form of ZrF₄, in space group P2_1/c.", "The ground state's moments on protactinium are the spins alone, without the orbital moments that spin–orbit coupling brings. The real moments on protactinium, and their order, may be quite different, or they may vanish.", "The magnetic order is undecided, since the lowest states are too close to rank with confidence.", "The gap depends on the order: in r²SCAN and on the same k-points, another state, with opposed spins and no net moment, has a gap that is 0.21 eV wider."]}, "run_times": {"this_property": ["HSE06 single point with band energies, 2 runs (10 atoms, 54 k-points, bands at 5 k-points, spin-polarised): 55 s to 2.0 min each on 16 vCPUs (Intel Xeon).", "PBEsol+U single point, 2 runs (10 atoms, 3×3×3 k-mesh, spin-polarised): 8 to 9 s each on 4 vCPUs (Intel Xeon).", "PBEsol+U search for the lowest filling of the orbitals (10 atoms, 3×3×3 k-mesh, spin-polarised, light settings): 20 s on 4 vCPUs (Intel Xeon).", "r²SCAN single point with independent-particle optics, 2 runs (10 atoms, 288 k-points, spin-polarised): 83 s (1 k-point for the optics, 38 empty bands) and 6.6 min (55 empty bands, k·p interpolation between the k-points) on 4 vCPUs (Intel Xeon).", "Together these used 82 vCPU-minutes."]}}